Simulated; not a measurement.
{"formula": "CsIn2ZrCl8", "space_group": "P-1", "property": "relaxed structure and formation energy", "method": {"name": "r²SCAN+rVV10", "program": "dft"}, "notes": ["The hull is built from a list of measured and predicted phases of these elements, in the same method. Most of those were relaxed by a learned potential and then loosely by DFT, which in a few left the potential's cell as it was.", "In our tests the cohesive energies of 22 transition metals missed by 0.4 eV per atom on average, and a compound carries its elements' errors in proportion.", "The states at the Fermi level are averaged over about 0.1 eV.", "A label such as Cl1 counts that element's sites, in the structure's order.", "Our list of phases has no other structure of this formula, so none was compared."], "caution": "Some of these results are doubtful; see the notes after them.", "structure": {"cell": {"a": 6.937, "b": 6.655, "c": 8.093, "alpha": 99.03, "beta": 91.91, "gamma": 93.3}, "sites": [["Cs", "1a", 0, 0, 0], ["In", "2i", 0.2854, 0.509, 0.4989], ["Zr", "1e", 0.5, 0.5, 0], ["Cl", "2i", 0.0137, 0.7517, 0.5906], ["Cl", "2i", 0.2095, 0.6001, 0.1567], ["Cl", "2i", 0.2951, 0.287, 0.773], ["Cl", "2i", 0.5164, 0.2138, 0.1587]], "relaxed_in": "r²SCAN+rVV10", "before_relaxation": {"source": "a calculated one from the Alexandria database", "space_group": "P-1", "cell": {"a": 7.191, "b": 7.191, "c": 8.208, "alpha": 98.47, "beta": 90.81, "gamma": 92.99}, "sites": [["Cs", "1a", 0, 0, 0], ["In", "2i", 0.283, 0.5021, 0.4947], ["Zr", "1e", 0.5, 0.5, 0], ["Cl", "2i", 0.0136, 0.729, 0.5993], ["Cl", "2i", 0.252, 0.6481, 0.1788], ["Cl", "2i", 0.2615, 0.3327, 0.7974], ["Cl", "2i", 0.486, 0.2327, 0.1597]]}}, "values": {"formation_energy_eV_per_atom": -1.793, "energy_above_hull_meV_per_atom": 74, "cohesive_energy_eV_per_atom": 3.67, "band_gap_eV": 0.0, "states_at_fermi_level_per_eV_per_atom": 0.25, "unenhanced_sommerfeld_coefficient_mJ_per_K2_per_mol_of_atoms": 0.59, "density_g_per_cm3": 3.33, "volume_Å3_per_atom": 30.67, "magnetic_order": "none", "dimensions_of_bonding": 3, "is_polar": false, "nearest_neighbours_Å": {"Zr–Cl": 2.46, "In–Cl": 2.6, "Cs–Cl": 3.47}, "neighbours": {"Cs": "12 Cl at 3.47 to 4.16 Å", "In": "5 Cl at 2.60 to 3.29 Å and 1 In at 2.99 Å [1 more Cl at 3.60 Å]", "Zr": "6 Cl (2 at 2.46, 2 at 2.48 and 2 at 2.49 Å) [ZrCl₆ octahedron]", "Cl1": "2 In at 2.60 and 2.63 Å (98° apart) and 1 Cs at 3.47 Å", "Cl2": "1 Zr at 2.48 Å, 1 In at 2.96 Å (Zr–Cl–In 105°) and 2 Cs at 3.49 and 4.16 Å", "Cl3": "1 Zr at 2.49 Å, 1 In at 2.85 Å (Zr–Cl–In 107°) and 1 Cs at 3.48 Å", "Cl4": "1 Zr at 2.46 Å, 2 In at 3.29 and 3.60 Å and 2 Cs at 3.88 and 3.90 Å"}, "lowest_mixture_of_other_formulas": [{"formula": "Cs2ZrCl6", "space_group": "Fm-3m", "share_of_atoms": 0.375, "formation_energy_eV_per_atom": -2.402, "structure_is_from": "the Materials Project"}, {"formula": "In2ZrCl6", "space_group": "P4/mnc", "share_of_atoms": 0.375, "formation_energy_eV_per_atom": -1.697, "structure_is_by_analogy": true}, {"formula": "InCl3", "space_group": "C2/m", "share_of_atoms": 0.139, "formation_energy_eV_per_atom": -1.461, "structure_is_by_analogy": true}, {"formula": "In7Cl9", "space_group": "Pa-3", "share_of_atoms": 0.111, "formation_energy_eV_per_atom": -1.137, "structure_is_from": "the Materials Project"}], "energy_above_that_mixture_meV_per_atom": 74}, "notes_on_the_results": {"notes": ["DFT reaches this structure both by itself and after a learned potential has taken the relaxation's first steps. No distortion of lower symmetry was looked for, except any that an order of spins or orbitals brings, so the crystal may be unstable against one.", "The crystal's relaxation moved far from the starting structure.", "Through its 5 Cl, In shares edges with 1 In and 1 Zr, and a corner with 1 Zr. Through its 6 Cl, Zr shares edges with 2 In, and corners with 2 In. That count leaves out Cs.", "The formation energy is relative to bcc Cs, fcc In, ω-Zr (lower in r²SCAN+rVV10 than its usual form) and Cl₂ molecules.", "No lower state came from starting with parallel spins.", "Its Fermi level lies about 0.4 eV above a gap of about 1.6 eV, with 1 electron between them for every 12 atoms, and about 0.4 eV below a gap of about 0.7 eV, with 1 hole between them for every 12 atoms.", "In our runs, under 1% of the halogen-rich crystals that began from a measured structure were metals without moments. So the real crystal may distort, split its valences or take moments, and have a gap, though HSE06 seldom opened one in such a metal's own structure."], "on_the_method": {"known_error": "On compounds with a large volume per atom in our tests, it missed measured formation enthalpies by 0.06 eV per atom and volumes by 1.7% on average. Its competing phases and elements may have used any of our builds. Put on one zero, their energies agreed within 0.13 meV per atom in nine of ten, but about one magnetic run in fifty ended in another state."}}, "run_times": {"relaxation_and_ground_state": ["The learned potential PET-MAD, first guess at the structure, which DFT may not use (12 atoms): 19 s on 4 vCPUs (Intel Xeon).", "r²SCAN+rVV10 single point, 6 runs (12 atoms): from 9 s (24 k-points, spin-polarised) to 32 s (240 k-points) on 16 vCPUs (Intel Xeon), summing to 1.8 min.", "r²SCAN+rVV10 relaxation, 4 runs (12 atoms): from 11 s (120 k-points, 2 steps) to 31 s (120 k-points, 8 steps) on 16 vCPUs (Intel Xeon), summing to 81 s.", "r²SCAN+rVV10 single point with band energies (12 atoms, 120 k-points, bands at 314 k-points): 29 s on 16 vCPUs (Intel Xeon).", "Together these used 59 vCPU-minutes."]}}